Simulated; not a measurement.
{"formula": "NpBr3", "space_group": "P6_3/m", "property": "refractive index and optical absorption", "method": {"name": "r²SCAN+rVV10 by independent particles, moved to HSE06's gap, without excitons, local fields, phonons or spin–orbit coupling", "program": "dft", "known_error": "We have no test on magnets, and in our tests on 54 other crystals with direct gaps over 1.2 eV, it missed the refractive index measured below the gap by 3% on average."}, "notes": ["Spin–orbit coupling, which is left out, splits a partly filled f shell, and may change the gap and this spectrum markedly.", "The onsets share the error of HSE06's gap. We have no test on such magnets, and in our tests on four magnetic dioxides of actinides HSE06 missed the measured gap by 0.3 eV on average.", "The remaining notes are on the crystal's structure and ground state.", "A partly filled 5f shell has several states in r²SCAN, and a calculation can end in one that is up to 0.1 eV per atom above the lowest, with another gap and another ranking of the magnetic orders.", "The ground state's moments on neptunium are the spins alone, without the orbital moments that spin–orbit coupling brings. The real moments on neptunium, and their order, may be quite different, or they may vanish.", "r²SCAN puts the filled 5f levels of neptunium too high and the empty ones too low, so the real gap may be much wider than r²SCAN's, as it was by 1.5 to 2 eV in our tests of three dioxides.", "With spin–orbit coupling a gap in r²SCAN+rVV10 is usually too narrow, so it needn't be nearer the real one than the gap without.", "r²SCAN+rVV10 can choose the wrong magnetic order, or give one to a crystal that really has none."], "caution": "The crystal's structure or ground state is in some doubt; see the notes after the results.", "values": {"refractive_index_at_long_wavelengths": 2.03, "electronic_permittivity": 4.12, "refractive_index_at_589_nm": 2.08, "refractive_index_at_589_nm_by_polarisation": {"across c": 2.06, "along c": 2.12}, "birefringence_at_long_wavelengths": 0.054, "birefringence_at_589_nm": 0.06, "abbe_number": 30, "onset_of_direct_absorption_at_1_per_μm_eV": 3.71, "onset_above_band_gap_eV": 0.07, "onset_of_direct_absorption_at_10_per_μm_eV": 5.14, "direct_absorption_at_589_nm_per_μm": 0, "efficiency_of_an_ideal_solar_cell_0.5_μm_thick_by_direct_absorption_percent": 0.5}, "structure": {"cell": {"a": 7.901, "c": 4.406}, "sites": [["Np", "2c", "1/3", "2/3", 0.25], ["Br", "6h", 0.3845, 0.0852, 0.25]], "relaxed_in": "r²SCAN+rVV10", "starting_structure": "a measured one from the Crystallography Open Database"}, "ground_state": {"method": "r²SCAN+rVV10", "program": "dft", "energy_above_hull_meV_per_atom": 0, "magnetic_order": "antiferromagnetic", "kind_of_order_is_decided_in_this_method": false}, "notes_on_the_results": {"notes": ["Every transition is moved up by 1.71 eV, which makes the least direct gap 3.71 eV, as in HSE06. The band gap in HSE06 is 3.64 eV, and without phonons nothing is absorbed between the two.", "The transition across r²SCAN+rVV10's least direct gap is forbidden or nearly so: its Kane energy 2|p|²/m is under 0.01 eV. The first transition at that point whose mean Kane energy is 1 eV or more lies 2.77 eV higher.", "Up to 11 eV, the mean ε₂, smoothed, has peaks of 0.50 at 3.9 eV, 0.50 at 4.7 eV and 7.2 at 8.6 eV.", "In a magnet one shift for all transitions is crude, and those within an ion's own shell, which colour many such crystals, are missing. Its magnetic order, with its orbitals, has less symmetry than the given structure, and so adds to any difference between polarisations. Domains, or warmth, would average that part out. With Np, spin–orbit coupling could lower the edge by anything from almost nothing to about 1.2 eV, depending on which states form it. If p, d or f levels of Np form a band edge, spin–orbit coupling mixes them, which can brighten a weak or forbidden transition, though not one that parity forbids. r²SCAN+rVV10 misplaces the f levels of Np, so the transitions from or to them are unreliable.", "The remaining notes are on the crystal's structure and ground state.", "In its magnetic order, a distortion shifts atoms by up to 0.04 Å, which is averaged out in the structure that is given.", "Its orders lie further apart than couplings of spins could put them, mostly by their fillings of the 5f orbitals, so the order is in doubt."]}, "run_times": {"this_property": ["HSE06 single point with band energies, 2 runs (16 atoms, 18 k-points, bands at 4 k-points, spin-polarised): 6.3 to 7.0 min each on 16 vCPUs (AMD EPYC).", "PBEsol+U single point, 3 runs (16 atoms, 9 k-points, spin-polarised): 12 to 62 s each on 4 vCPUs (AMD EPYC), summing to 1.8 min.", "PBEsol+U search for the lowest filling of the orbitals (16 atoms, 9 k-points, spin-polarised, light settings): 89 s on 4 vCPUs (AMD EPYC).", "r²SCAN+rVV10 single point with independent-particle optics, 2 runs (16 atoms, 96 k-points, spin-polarised): 53 s (1 k-point for the optics, 79 empty bands) and 24 min (132 empty bands) on 16 vCPUs (AMD EPYC).", "Together these used 10 vCPU-hours."]}}